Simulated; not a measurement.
{"formula": "Ca5LaIn3", "space_group": "P6_3/mcm", "property": "plasma frequency and Fermi velocity", "method": {"name": "r²SCAN", "program": "The DFT code and BoltzTraP2 26.3.1", "known_error": "In our tests on 28 metals, its plasma frequencies missed the measured ones by 13% in the median and were mostly too high, most of all in the magnets Fe and FeSn, at 1.7 and 2.6 times the measured."}, "notes": ["BoltzTraP2 interpolated the bands from 3822 irreducible k-points. The sums over the Fermi surface are at 300 K, without spin–orbit coupling. The plasma frequency is Drude's, unscreened. All electrons are taken to have one mean free path λ, which isn't calculated. Correlations that make electrons heavier are left out.", "These are the figures of the magnetic order that is given, and can change much with that order.", "The remaining notes are on the crystal's structure and ground state.", "r²SCAN can give a metal moments that are too large, or that the real one lacks, and can choose the wrong order."], "values": {"plasma_frequency_eV": 1.93, "rms_fermi_velocity_1e5_m_per_s": 2.16, "resistivity_times_mean_free_path_1e-16_ohm_m2": 32.8, "lowest_plasma_frequency_eV": 1.66, "highest_plasma_frequency_eV": 2.38, "resistivity_times_mean_free_path_along_best_axis_1e-16_ohm_m2": 20.8, "resistivity_times_mean_free_path_along_worst_axis_1e-16_ohm_m2": 46.1, "spin_polarisation_of_current_percent": -30}, "structure": {"cell": {"a": 9.578, "c": 7.263}, "sites": [["Ca", "4d", "1/3", "2/3", 0], ["Ca", "6g", 0.3418, 0, 0.25], ["La", "2b", 0, 0, 0], ["In", "6g", 0.6746, 0, 0.25]], "relaxed_in": "r²SCAN", "starting_structure": "a calculated one from the Alexandria database"}, "ground_state": {"method": "r²SCAN", "program": "dft", "energy_above_hull_meV_per_atom": 60, "magnetic_order": "ferromagnetic"}, "notes_on_the_results": {"notes": ["The plasma frequency is 1.66 eV in the ab plane and 2.38 along c, with a root mean square of 1.93.", "The resistivity times λ is 46.1 × 10⁻¹⁶ Ω m² in the ab plane and 20.8 along c, with a harmonic mean of 32.8.", "The mean plasma frequency is 1.14 eV for the majority spin and 1.56 eV for the minority spin, which add in squares. In these sums the two spins have 0.48 and 0.50 states per eV and atom, with root-mean-square velocities of 1.82 and 2.44 × 10⁵ m/s. With one relaxation time, the current's spin polarisation is 30%, in favour of the minority spin."]}, "run_times": {"this_property": ["r²SCAN single point with band energies, 18 runs (18 atoms, 189 k-points, spin-polarised): from 92 s (bands at 98 k-points) to 11 min (bands at 764 k-points) on 16 vCPUs, summing to 82 min.", "BoltzTraP2, band interpolation and Boltzmann transport, 6 runs (18 atoms): from 3 s (22 bands, 20 irreducible k-points) to 35 s (24 bands, 1,425 irreducible k-points) on 4 vCPUs, summing to 60 s.", "BoltzTraP2, band interpolation and Boltzmann transport (18 atoms, 24 bands, 3,822 irreducible k-points): 2.1 min on 32 vCPUs (Intel Xeon).", "Together these used 23 vCPU-hours."]}}